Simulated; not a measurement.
{"material": "amorphous SiO₂/largely crystalline HfO₂ with an oxide layer of 75% Al and 25% Po", "family": "dipole layers between amorphous silica and largely crystalline hafnia", "design": {"dopant": "Po", "codopant": "Al", "share": 75}, "added_cations_1e14_per_cm2": {"Al": 5.44, "Po": 1.81}, "method": "Learned potentials made this structure. NEP89 quenched the two films, and PET-MAD relaxed them, and then, with every mass set to 25 u, melted the middle of the stack at 5000 K, held it at 3200 K for 4.5 ps, cooled it to 1400 K in 9 ps and then to 100 K, and relaxed it. r²SCAN at 500 eV (PAW, Γ point, dipole correction) then relaxed it for up to 12 steps, towards 0.12 eV/Å. Atoms tagged 0 stayed where the potentials put them, and those tagged 2 moved as one body. The undoped stacks' and crystalline oxides' values were calculated beforehand in the DFT code, with the same PAW files. A threshold shift is the vacuum step of a blank, which is the same stack with a layer of HfO₂, less this stack's.", "check_against_measurements": "This method missed its check: for six elements, differences between mean shifts were 0.32 V off, where 0.25 was allowed and predicting no change gives 0.44. That supports a large change's direction, and not its size. The other quantities are unchecked. Measured with Al alone, in other stacks: +40 mV for each 10¹⁴/cm² (Suarez-Segovia et al., IEEE Electron Device Letters), and +0.12 V for 0.56 nm of its oxide (Zheng et al., IEEE Transactions on Electron Devices, 2022). No measured shift was compared for Po.", "limits": "There is no silicon channel, gate metal or fixed charge, and the layer was put at the interface by hand. The potentials have no explicit long-range electrostatics. PET-MAD's energies favour large dipoles more than r²SCAN's do, so it probably exaggerates differences between layers. The slab's free faces can set its gap. The melt's height is fixed by an assumed volume for each oxide, which the added thickness mostly repeats.", "note": "This is one small glass. Its step scatters from glass to glass by 0.6 to 1.2 V, depending on the layer, so only the mean of many is a prediction. A state's shares are as the DFT code divides it among the atoms, and another division would give other shares.", "zero_of_the_shifts": "The blank only adds HfO₂ to HfO₂, which should shift nothing, yet its vacuum step lies 0.26 ± 0.05 V from that of the stack with no layer, for an unknown cause. So the zero of these shifts is unsure by about that much, and those from the blank were mostly more negative than the measured ones.", "threshold_shift_of_all_cells_V": {"mean": -0.368, "standard_error": 0.079, "cells": 126, "mean_from_the_stack_with_no_layer": -0.106}, "r2SCAN": {"vacuum_step_hafnia_less_silica_eV": -0.432, "slab_gap_eV": 2.945, "highest_filled_state_shares": {"O": 0.95, "Si": 0.0, "Hf": 0.05, "Al": 0.0, "Po": 0.0}, "lowest_empty_state_shares": {"O": 0.47, "Si": 0.0, "Hf": 0.06, "Al": 0.01, "Po": 0.46}, "threshold_shift_V": -1.186, "largest_force_left_eV_per_angstrom": 0.067, "dopants": {"Al": {"effective_coordination_number": 4.43, "oxygen_bond_angstrom": 1.801, "share_of_its_oxygens_on_Si": 0.41, "share_of_its_oxygens_on_Hf": 0.64}, "Po": {"effective_coordination_number": 2.96, "oxygen_bond_angstrom": 2.036, "share_of_its_oxygens_on_Si": 0.33, "share_of_its_oxygens_on_Hf": 0.5}}, "Si_O_Si_bridges": 40, "oxygens_on_one_Si": 16, "O_O_bonds": 0}, "structure_from_the_learned_potentials": {"cell_angstrom": [10.5, 10.5, 29.0], "elements": "O O O O O O Si Si O Si Si O Si Si O O O Si O O O O O Si O Si O O O O O O Si O O Si Si Si O Si O O O O Si O O O Si O O Si Si Si O Si O O O Si O Si O O O Si O O O Si O O O Hf O Hf O O Hf O O O O O Hf Hf O O O O O O Hf O Hf O O O O Hf O O O O O O Hf Hf Hf Hf O O Hf O O O Hf Hf O O O Hf O O O Hf Hf Hf O Hf O O O Hf Hf O O Hf O O O O O Hf Al O O Al O Al Al O O O O Po O O O O O Po Al O Al", "tags": "010010110101110000001111100001100101110110010101000011100010001111111111211221122212122212112112111122211112121122222122212122222121121112112111111111111111111111111", "positions_angstrom": [[6.141, 8.973, 7.501], [8.442, 2.217, 13.297], [9.391, 1.949, 9.261], [10.166, 5.298, 6.455], [1.035, 7.775, 10.076], [6.963, 2.756, 8.614], [8.291, 3.228, 9.471], [1.777, 2.583, 12.438], [1.742, 6.793, 5.683], [4.338, 10.401, 10.55], [8.683, 5.002, 7.061], [8.577, 0.326, 11.244], [7.374, 3.219, 12.664], [0.621, 10.152, 13.184], [5.403, 3.307, 6.656], [3.148, 7.397, 7.86], [1.824, 9.548, 8.184], [3.17, 6.574, 6.455], [3.683, 3.306, 8.634], [4.172, 9.455, 9.25], [5.828, 0.097, 11.127], [5.884, 2.544, 12.847], [9.25, 6.889, 10.898], [4.633, 2.46, 13.925], [4.17, 6.726, 10.661], [0.199, 6.823, 6.205], [8.494, 9.266, 6.777], [4.538, 7.1, 5.727], [6.724, 8.22, 5.206], [4.645, 4.132, 10.806], [2.133, 3.111, 10.919], [7.877, 6.436, 6.84], [0.592, 8.653, 8.771], [2.276, 5.782, 14.445], [10.077, 9.801, 9.255], [9.039, 0.43, 9.69], [0.149, 7.528, 11.419], [7.225, 9.978, 11.569], [7.638, 0.006, 9.015], [7.694, 7.048, 11.333], [7.329, 9.948, 13.225], [3.407, 5.007, 6.707], [8.854, 4.558, 8.635], [0.085, 8.996, 12.13], [5.357, 8.448, 6.144], [6.697, 5.948, 10.703], [4.016, 9.436, 6.486], [3.204, 2.424, 13.164], [8.147, 7.855, 5.995], [7.968, 3.675, 6.376], [6.979, 1.038, 6.668], [7.304, 10.127, 7.489], [3.596, 2.998, 10.208], [5.208, 5.546, 10.178], [9.967, 10.424, 14.315], [4.506, 4.257, 7.622], [0.11, 7.644, 7.607], [5.345, 5.358, 8.536], [7.241, 8.523, 10.886], [3.329, 9.028, 7.935], [9.567, 7.525, 5.227], [6.842, 2.643, 7.004], [7.849, 3.44, 11.051], [0.929, 3.822, 13.09], [3.405, 9.648, 11.675], [7.961, 0.421, 17.15], [7.287, 4.588, 13.641], [1.704, 9.403, 14.135], [4.678, 3.925, 14.685], [0.903, 5.352, 13.659], [7.75, 7.388, 18.529], [3.898, 1.417, 10.322], [10.396, 3.554, 23.792], [1.108, 9.687, 16.122], [10.239, 0.103, 19.994], [10.394, 10.244, 22.267], [5.145, 9.126, 21.98], [4.747, 0.132, 17.698], [4.891, 6.371, 19.661], [5.144, 6.404, 21.78], [5.145, 3.874, 21.97], [6.893, 3.555, 23.79], [5.274, 6.071, 15.859], [8.644, 9.129, 21.974], [5.464, 0.614, 19.486], [6.895, 4.993, 22.26], [10.397, 6.36, 23.732], [10.392, 1.111, 23.744], [1.942, 2.324, 18.913], [1.644, 9.124, 21.975], [10.277, 6.149, 17.782], [3.397, 5.057, 20.209], [1.644, 7.652, 23.364], [3.698, 10.257, 20.01], [3.478, 3.685, 18.786], [8.646, 3.879, 21.978], [7.21, 9.53, 17.583], [8.479, 4.363, 18.416], [5.685, 9.013, 15.473], [6.58, 7.648, 16.808], [5.152, 1.153, 21.783], [8.645, 6.407, 21.778], [3.392, 8.8, 23.794], [7.739, 0.89, 15.673], [3.099, 7.535, 19.741], [10.262, 2.681, 17.775], [8.738, 9.24, 19.183], [1.645, 2.405, 23.369], [6.688, 3.512, 18.323], [5.144, 7.653, 23.367], [5.096, 4.906, 18.246], [7.036, 10.016, 20.157], [10.397, 4.991, 22.261], [3.395, 6.358, 23.736], [1.649, 6.401, 21.778], [10.393, 8.802, 23.791], [3.395, 10.238, 22.266], [9.695, 4.662, 16.729], [6.894, 6.361, 23.735], [6.895, 8.802, 23.793], [8.646, 1.159, 21.783], [3.362, 9.052, 18.395], [1.647, 3.872, 21.974], [10.019, 5.673, 14.482], [3.396, 3.552, 23.791], [3.396, 4.99, 22.261], [8.644, 7.657, 23.362], [5.146, 2.407, 23.365], [3.397, 1.11, 23.735], [8.751, 6.011, 19.614], [1.641, 1.152, 21.786], [6.799, 5.319, 20.133], [3.112, 9.379, 16.315], [6.895, 10.244, 22.268], [3.373, 5.112, 15.988], [1.46, 0.989, 16.344], [5.318, 7.908, 13.025], [8.645, 2.406, 23.369], [9.992, 7.774, 19.786], [0.069, 5.159, 20.138], [6.899, 1.112, 23.743], [9.471, 10.297, 17.505], [5.08, 2.57, 19.329], [1.267, 6.706, 19.21], [1.438, 2.594, 16.939], [0.889, 6.431, 12.372], [3.188, 3.24, 16.84], [8.318, 6.157, 14.344], [7.738, 7.106, 12.942], [8.404, 0.71, 14.11], [6.297, 4.608, 15.297], [7.362, 1.485, 18.302], [7.822, 7.757, 15.189], [0.902, 3.972, 15.973], [1.032, 1.102, 12.493], [3.493, 7.723, 12.357], [7.884, 5.416, 15.937], [2.522, 5.6, 17.8], [5.018, 7.812, 18.189], [4.706, 1.162, 14.855], [6.5, 3.334, 16.473], [0.074, 2.152, 19.787], [4.588, 10.328, 15.932], [1.415, 8.551, 17.94], [6.656, 8.479, 14.038]]}, "structure_after_r2SCAN": {"cell_angstrom": [10.5, 10.5, 29.0], "elements": "O O O O O O Si Si O Si Si O Si Si O O O Si O O O O O Si O Si O O O O O O Si O O Si Si Si O Si O O O O Si O O O Si O O Si Si Si O Si O O O Si O Si O O O Si O O O Si O O O Hf O Hf O O Hf O O O O O Hf Hf O O O O O O Hf O Hf O O O O Hf O O O O O O Hf Hf Hf Hf O O Hf O O O Hf Hf O O O Hf O O O Hf Hf Hf O Hf O O O Hf Hf O O Hf O O O O O Hf Al O O Al O Al Al O O O O Po O O O O O Po Al O Al", "tags": "010010110101110000001111100001100101110110010101000011100010001111111111211221122212122212112112111122211112121122222122212122222121121112112111111111111111111111111", "positions_angstrom": [[6.141, 8.973, 7.501], [8.691, 2.05, 13.272], [9.391, 1.949, 9.261], [10.166, 5.298, 6.455], [1.084, 7.706, 10.002], [6.963, 2.756, 8.614], [8.31, 3.217, 9.455], [2.007, 2.331, 12.416], [1.742, 6.793, 5.683], [4.448, 10.316, 10.579], [8.683, 5.002, 7.061], [8.634, 0.294, 11.228], [7.596, 3.03, 12.646], [0.845, 9.909, 13.137], [5.403, 3.307, 6.656], [3.148, 7.397, 7.86], [1.824, 9.548, 8.184], [3.17, 6.574, 6.455], [3.683, 3.306, 8.634], [4.172, 9.455, 9.25], [5.931, -0.204, 11.182], [6.13, 2.302, 12.771], [9.419, 6.599, 10.924], [4.899, 2.161, 13.861], [4.266, 6.674, 10.725], [0.199, 6.823, 6.205], [8.494, 9.266, 6.777], [4.538, 7.1, 5.727], [6.724, 8.22, 5.206], [4.761, 4.071, 10.798], [2.308, 2.865, 10.899], [7.877, 6.436, 6.84], [0.592, 8.653, 8.771], [2.54, 5.569, 14.303], [10.077, 9.801, 9.255], [9.046, 0.432, 9.676], [0.306, 7.319, 11.369], [7.385, 9.806, 11.566], [7.638, 0.006, 9.015], [7.861, 6.87, 11.286], [7.59, 9.746, 13.197], [3.407, 5.007, 6.707], [8.854, 4.558, 8.635], [0.208, 8.768, 12.12], [5.357, 8.448, 6.144], [6.799, 5.863, 10.623], [4.016, 9.436, 6.486], [3.444, 2.173, 13.131], [8.147, 7.855, 5.995], [7.968, 3.675, 6.376], [6.979, 1.038, 6.668], [7.304, 10.127, 7.489], [3.764, 2.908, 10.188], [5.271, 5.512, 10.182], [10.228, 10.238, 14.256], [4.506, 4.257, 7.622], [0.11, 7.644, 7.607], [5.345, 5.358, 8.536], [7.572, 8.385, 10.836], [3.329, 9.028, 7.935], [9.567, 7.525, 5.227], [6.842, 2.643, 7.004], [7.977, 3.376, 11.05], [1.166, 3.587, 13.037], [3.474, 9.581, 11.677], [8.387, 0.056, 17.039], [7.534, 4.378, 13.633], [1.932, 9.091, 14.034], [4.978, 3.605, 14.642], [1.159, 5.135, 13.544], [8.189, 7.012, 18.422], [4.243, 1.376, 10.292], [10.857, 3.132, 23.628], [1.448, 9.377, 16.08], [10.686, -0.281, 19.792], [10.855, 9.822, 22.102], [5.606, 8.704, 21.815], [5.142, -0.23, 17.577], [5.318, 5.965, 19.512], [5.605, 5.982, 21.616], [5.606, 3.452, 21.806], [7.353, 3.133, 23.625], [5.535, 5.788, 15.738], [9.105, 8.707, 21.81], [5.898, 0.214, 19.36], [7.355, 4.571, 22.096], [10.858, 5.938, 23.568], [10.853, 0.689, 23.579], [2.294, 1.997, 18.77], [2.104, 8.702, 21.811], [10.672, 5.788, 17.628], [3.843, 4.642, 20.045], [2.104, 7.23, 23.199], [4.142, 9.845, 19.874], [3.907, 3.272, 18.628], [9.106, 3.457, 21.813], [7.651, 9.17, 17.49], [8.907, 3.99, 18.252], [6.04, 8.675, 15.448], [7.012, 7.27, 16.705], [5.613, 0.731, 21.618], [9.105, 5.984, 21.613], [3.852, 8.378, 23.63], [8.041, 0.583, 15.609], [3.536, 7.135, 19.599], [10.617, 2.294, 17.582], [9.183, 8.854, 19.055], [2.105, 1.983, 23.204], [7.114, 3.142, 18.194], [5.605, 7.231, 23.202], [5.51, 4.513, 18.086], [7.482, 9.615, 20.012], [10.858, 4.569, 22.096], [3.856, 5.935, 23.571], [2.11, 5.979, 21.613], [10.854, 8.379, 23.626], [3.855, 9.816, 22.101], [10.043, 4.36, 16.564], [7.355, 5.939, 23.57], [7.356, 8.38, 23.628], [9.106, 0.737, 21.618], [3.79, 8.658, 18.261], [2.107, 3.45, 21.809], [10.268, 5.403, 14.384], [3.857, 3.13, 23.626], [3.856, 4.568, 22.096], [9.104, 7.234, 23.198], [5.607, 1.985, 23.2], [3.858, 0.688, 23.571], [9.189, 5.618, 19.472], [2.101, 0.73, 21.621], [7.24, 4.865, 19.961], [3.463, 9.041, 16.183], [7.356, 9.822, 22.103], [3.616, 4.795, 15.85], [1.851, 0.68, 16.187], [5.518, 7.939, 12.952], [9.106, 1.984, 23.205], [10.438, 7.381, 19.672], [0.505, 4.734, 19.962], [7.36, 0.69, 23.578], [9.918, 9.906, 17.31], [5.494, 2.16, 19.153], [1.698, 6.34, 19.112], [1.801, 2.28, 16.798], [1.126, 6.226, 12.266], [3.538, 2.907, 16.696], [8.57, 5.953, 14.283], [7.834, 6.859, 12.899], [8.672, 0.506, 14.033], [6.568, 4.353, 15.26], [7.85, 1.128, 18.216], [8.233, 7.583, 15.071], [1.303, 3.71, 15.86], [1.268, 0.858, 12.448], [3.677, 7.693, 12.437], [8.129, 5.29, 15.918], [2.914, 5.271, 17.676], [5.475, 7.448, 18.096], [5.003, 0.82, 14.723], [6.968, 3.031, 16.329], [0.421, 1.765, 19.569], [4.94, 9.996, 15.83], [1.821, 8.19, 17.847], [6.954, 8.247, 13.984]]}, "run_times": ["melt and quench of 2 cells with the learned potential PET-MAD, 64 runs (165 atoms): 3,810 to 7,407 s each on 4 vCPUs (AMD EPYC).", "r²SCAN relaxation, 127 runs (165 atoms): 298 to 1,766 s each on 16 vCPUs (AMD EPYC, Intel Xeon).", "HSE06 single point, 4 runs (165 atoms): 636 to 881 s each on 16 vCPUs (AMD EPYC, Intel Xeon)."]}